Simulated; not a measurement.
{"formula": "RbC2O2", "space_group": "C2/m", "property": "lattice thermal conductivity", "of": {"temperature_K": 600}, "method": {"name": "the phonons' Boltzmann equation with three-phonon, four-phonon and isotope scattering, and wave-like tunnelling between branches, on forces from r²SCAN", "program": "The DFT code, phono3py 4.13 and FourPhonon 1.3, with our own scripts for the force constants", "known_error": "In our tests near 300 K, some in PBEsol, crystals that were too anharmonic for this method or had imaginary modes came out at 0.3 to 4 times the measured value."}, "notes": ["The crystal is taken as perfectly ordered, and any mixing of its elements on one kind of site, as in a solid solution, would usually lower the conductivity, and greatly if their masses differ widely.", "Wavevectors q are in the reciprocal axes of the conventional cell.", "The remaining notes are on the crystal's structure and ground state.", "The gap in r²SCAN is typically 20 to 30% too narrow, by our tests."], "caution": "Some of these results are doubtful; see the notes after them.", "values": {"conductivity_W_per_m_K": null}, "structure": {"cell": {"a": 10.587, "b": 6.816, "c": 4.544, "beta": 92.59}, "sites": [["Rb", "4i", 0.1541, 0, 0.2942], ["C", "8j", 0.0508, 0.3918, 0.894], ["O", "8j", 0.1114, 0.26, 0.7706]], "relaxed_in": "r²SCAN", "starting_structure": "a calculated one from the Materials Project"}, "ground_state": {"method": "r²SCAN", "program": "dft", "energy_above_hull_meV_per_atom": 247, "magnetic_order": "none"}, "notes_on_the_results": {"notes": ["The conductivity isn't settled, since the calculation gives its phonons a mean width of 19.6% of their frequencies, counting none as over 100%, which is too wide for the method, whose limit is 8%. That width may be the method's error, since the crystal has stiff bonds, with phonons up to 1790 cm⁻¹, and where such bonds swing, as in a molecular ion, this method can overstate four-phonon scattering. Without four-phonon scattering, whose calculated rates are unsure once they are so high, the mean width would be 6.7%. The fitted force constants give no imaginary phonon.", "The solution itself came to 0.67 W/(m K), as a mean over directions. That and the figures below may be far off, and count as no values. In our tests, crystals that were too anharmonic mostly came out at 0.4 to 0.9 times their measured conductivities, but CuI at 4 times. The force constants were fitted to the forces in 142 randomly displaced supercells, with Born charges found by perturbation theory with r²SCAN.", "By direction, the solution came to 0.60 W/(m K) along a, 0.81 along b and 0.63 along c, and its principal values are 0.29, 0.81 and 0.92. The lowest lies 42° from the normal to b and c.", "The heat capacity is 2.07 MJ/(m³ K). In displacements as large as classical thermal motion's, the cubic forces are 19% of the harmonic ones. The strongest bonds set that figure, which says little of a loosely held atom. Over all the modes, most of which carry little heat, the phonons' widths are on average 19.6% of their frequencies, and would be 6.7% without four-phonon scattering. Four-phonon collisions make 45% of the scattering of those that carry the heat.", "Half of the heat is carried by phonons below 38 cm⁻¹, and nine tenths below 95, in a spectrum that reaches 1790 and whose widest gap runs from 1095 to 1505. Half is carried by free paths of over 3.2 nm, in modes that hold 0.87% of the heat capacity. Half is carried by phonons that are faster than 2.0 km/s, and half by those that live longer than 1.3 ps. These medians follow whichever modes still carry the heat, so more scattering can raise them. Those figures are of the mean over directions. In the worst one, half of the heat is carried by modes that hold 0.62% of the heat capacity, and the carriers' velocities have a median component that way of 1.2 km/s, and their lifetimes a median of 1.4 ps. In the best, those are 0.51%, 1.8 km/s and 1.6 ps.", "By frequency, in steps of 20 cm⁻¹ from zero, the shares of the heat are 18, 39, 18, 10, 5, 2, 2 and 1%, with 5% above 160. By branch, counted from the lowest at each wavevector, the first 6 carry 20, 28, 31, 3, 3 and 4%, and the other 24 together 10%.", "These are the 8 modes with the largest shares of the heat on this mesh of 770 wavevectors, each with its number of equivalent wavevectors, its frequency, speed and lifetime, and their joint share: branch 3 at q = (0, 0, 1/11), ×2, 22 cm⁻¹, 3.4 km/s, 6.8 ps, 3.5%; branch 3 at q = (0, 1/7, 0), ×2, 32 cm⁻¹, 4.4 km/s, 3.6 ps, 3.2%; branch 1 at q = (0, 0, 1/11), ×2, 10 cm⁻¹, 1.9 km/s, 20 ps, 3.0%; branch 3 at q = (1/5, 1/7, 0), ×4, 35 cm⁻¹, 4.2 km/s, 2.0 ps, 2.6%; branch 3 at q = (0, 1/7, 1/11), ×4, 40 cm⁻¹, 4.1 km/s, 1.7 ps, 2.1%; branch 3 at q = (1/5, 0, 0), ×2, 21 cm⁻¹, 3.7 km/s, 3.7 ps, 2.0%; branch 2 at q = (0, 1/7, 1/11), ×4, 16 cm⁻¹, 2.1 km/s, 6.1 ps, 2.0%; branch 2 at q = (0, 0, 1/11), ×2, 14 cm⁻¹, 2.3 km/s, 7.7 ps, 1.7%. The modes nearest Γ also stand for the longer waves that the mesh misses, so their shares, and those of the lowest frequencies, depend on the mesh. The four-phonon rates are sampled at random, so the lifetime and share of a mode that is scattered mostly that way can be far off.", "It would be 50% higher without four-phonon scattering, the same with one isotope of each element, and the same by relaxation times, which treat every collision as resisting the flow. Tunnelling between modes gives 58% of it, or 0.39 W/(m K), which is left out of the shares of the heat above. Our own correction for the longest sound waves, which phono3py's mesh samples poorly, gives 6% of the conductivity. In grains of 100 nm, whose walls scatter every phonon, it is 0.65 W/(m K), or 97% as much. That includes 0.39 W/(m K) of tunnelling, which was calculated again with the walls' scattering added to the modes' widths. Of the heat in those grains, tunnelling aside, half is carried below 39 cm⁻¹ and nine tenths below 102, and the lowest three branches carry 78%. With tunnelling, the conductivity within such a grain is 0.58 W/(m K) along a, 0.79 along b and 0.61 along c. Tunnelling isn't calculated again for the mean values without four-phonon scattering and with one isotope of each element, but is held at 0.39 W/(m K).", "By the fitted force constants, the lowest optical mode at Γ is 73 cm⁻¹, moving the atoms mostly along c, with 94% of its kinetic energy on Rb; and the lowest mode of the waves that double the cell, at q = (1/2, 1/2, 1/2), is 38 cm⁻¹, with 65% of its kinetic energy on Rb, 20% on O and 15% on C. Under 40 cm⁻¹ the fit can be off by tens of cm⁻¹, and can hide a weak instability. A mode can be low because its atoms are heavy, so these shares needn't show which atom is held most loosely.", "At 600 K its phonons are strongly damped. Heat then also shifts their frequencies, which is left out, and can change the value by a third or more. The widths and the four-phonon share may be too high, and the conductivity too low, since the crystal has stiff bonds, with phonons up to 1790 cm⁻¹, and where such bonds swing, as in a molecular ion, this method can overstate four-phonon scattering.", "A separate calculation of its harmonic spectrum, by frozen waves, found no imaginary mode at its own wavevectors."]}, "run_times": {"this_property": ["Drawing of randomly displaced supercells: 2 s on 4 vCPUs (AMD EPYC).", "r²SCAN single point, 132 runs: from 10 s (30 atoms, 4 k-points) to 39 s (50 atoms, 6 k-points) on 4 vCPUs (Intel Xeon), summing to 48 min.", "r²SCAN single point, 14 runs (50 atoms): from 7 s (2×2×2 k-mesh) to 19 s (9 k-points) on 16 vCPUs, summing to 2.8 min.", "r²SCAN DFPT permittivity and Born charges with their ground state (10 atoms, 60 k-points, further k-points of its own for the field's response): 12 s on 16 vCPUs (Intel Xeon).", "phono3py and FourPhonon, phonon Boltzmann transport with three-phonon scattering and randomly sampled four-phonon processes, after a fit of force constants to given forces (10 atoms, 770 three-phonon q-points): 5.4 min on 16 vCPUs (AMD EPYC).", "Together these used 5.4 vCPU-hours."]}}